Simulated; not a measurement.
{"formula": "Mg4Cu", "space_group": "I4/m", "property": "Bader charges", "method": {"name": "r²SCAN, with Bader's analysis of the density", "program": "our DFT code", "known_error": "In our tests on over 100 crystals, our DFT code's and VASP's mean charges of an element differed by 0.01 e in the median, and by about 0.3 e at most, in perchlorates, where our DFT code's match a calculation with all the electrons."}, "notes": ["A Bader charge is not an oxidation state: in a salt it's usually smaller, and in an alloy it also counts how the atoms share the space.", "Our own script averages the atoms' charges, and gives any maximum of the density on a bond between two like atoms of a non-metal or metalloid to those atoms.", "Electrons between the atoms, as in an electride, count as an atom's unless the density has a maximum there."], "structure": {"cell": {"a": 7.815, "c": 3.184}, "sites": [["Mg", "8h", 0.229, 0.4219, 0], ["Cu", "2a", 0, 0, 0]], "relaxed_in": "r²SCAN", "starting_structure": "a calculated one from the Alexandria database"}, "values": {"mean_charges_e": {"Mg": 0.87, "Cu": -3.47}, "mean_basin_volumes_Å3": {"Mg": 13.3, "Cu": 43.9}}, "ground_state": {"method": "r²SCAN", "program": "our DFT code", "energy_above_hull_meV_per_atom": 44, "magnetic_order": "none"}, "run_times": {"this_property": ["Our DFT code, r²SCAN single point with Bader charges (5 atoms, 1,029 k-points): 18 s on 4 vCPUs (AMD EPYC)."]}}